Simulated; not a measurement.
{"formula": "InAlN2", "space_group": "Pna2_1", "property": "point defect", "of": {"defect": "In on Al's site"}, "method": {"name": "r²SCAN supercell at one k-point, searched from several starting structures in PBEsol, relaxed in VASP, given its energies by single points in our DFT code, corrected for its size, and set against HSE06's band edges", "program": "VASP 6.6.1 for the supercells' structures, with our DFT code for their energies, our DFT code for the band edges and the permittivity, and pydefect 0.10.1 for the correction", "known_error": "This sort of defect wasn't checked systematically, but donors' levels deeper than 0.1 eV were 0.4 eV from measured ones on average, and anion vacancies' 0.6 eV; formation energies were 0.5 eV off for Schottky and Frenkel pairs, nearly all in halides, and a like calculation of neutral oxygen vacancies was 0.8 eV off. All those tests but the oxygen vacancies' had VASP's energies for the supercells, and not our DFT code's. The cells weren't relaxed again in our DFT code, which would usually change the energies only slightly."}, "notes": ["Charges from +2 to −2 were calculated, in a supercell of 64 atoms whose images lie 10.3 Å apart. There, at one mean-value k-point, away from Γ, VASP relaxed 15 defect structures with PBEsol, and then, with r²SCAN, the best at each charge that the defect held. A relaxation stops, often at its first step in the second functional, once it is predicted to gain under 4 meV more in the first or 8 meV in the second, and that gain is counted. One that runs out of steps may have up to 50 meV left. The size correction (after Kumagai and Oba) uses a static permittivity of 9.7 to 11.2 by axis.", "An electron that might trap itself beside it wasn't sought. Only the nearest neighbours are listed, so longer bonds may be left out. HSE06 often makes so wide a gap too narrow, by a few tenths of an eV or, in the widest, by over 2 eV, so levels may lie further from one edge or both than is given, and one just inside the true gap may be missed. The edges' error also passes into the formation energies of charged states, and of those with a shallow or localised carrier.", "The remaining notes are on the crystal's structure and ground state.", "The gap in r²SCAN is typically 20 to 30% too narrow, by our tests."], "caution": "Some of these results are doubtful; see the notes after them.", "values": {"host_band_gap_eV": 2.78, "stable_charges": [0], "transition_levels": [], "formation_energy_with_fermi_level_at_valence_band_top_eV": {"0": 0.46}, "formation_energy_with_fermi_level_in_mid_gap_eV": 0.46, "growth_for_these_energies": {"chemical_potentials_from_elements_at_0_K_eV": {"In": 0.0, "Al": -3.06}, "in_equilibrium_with": ["the phases into which the crystal would decompose, in its place", "elemental In", "solid AlN from the Materials Project"]}}, "structure": {"cell": {"a": 5.714, "b": 6.646, "c": 5.359}, "sites": [["In", "4a", 0.0908, 0.1235, 0], ["Al", "4a", 0.0761, 0.6256, 0.0028], ["N", "4a", 0.0596, 0.6032, 0.3545], ["N", "4a", 0.1042, 0.147, 0.4061]], "relaxed_in": "r²SCAN", "starting_structure": "a calculated one from the Materials Project"}, "ground_state": {"method": "r²SCAN", "program": "our DFT code", "energy_above_hull_meV_per_atom": 14, "magnetic_order": "none"}, "notes_on_the_results": {"notes": ["Aligned by the mean electrostatic potential, HSE06's valence-band top lies 0.59 eV below r²SCAN's, and its conduction-band bottom 0.12 eV above r²SCAN's, whose gap is 2.07 eV with the supercell's settings. Unless it is said below, a deep level stays put while those edges move, so its depth changes by that edge's shift.", "The formation energies and levels are from single points in our DFT code with r²SCAN, at the same k-point, on the structures that VASP relaxed: the perfect cell's and the defect's at charges of +2 and 0. The elements' energies are our DFT code's too, as the chemical potentials are. The structures, the spins and the orbitals that decide which states count are VASP's. So are r²SCAN's own gap and band edges above.", "The defect is neutral at every Fermi level, with no level in the gap.", "At a charge of 0, it has 4 N at 2.10 Å, where Al had 4 N at 1.90 Å.", "By these energies the crystal can't form from N₂ at 1000 K and 1 bar (−1.03 eV for N), so, of the growths that its competing phases allow, the one that needs the least of that gas is taken, whether or not it is the best. These energies put the crystal 14 meV per atom above its competing phases of other formulas, which is within the functional's error, so it is taken as level with them, which narrows the chemical potentials' range or fixes them.", "With the Fermi level at the valence-band top, the formation energy is 2.33 eV at a charge of +2. By these runs that charge is never stable, and in a larger cell the defect may not keep it."]}, "run_times": {"this_property": ["Our DFT code, r²SCAN single point, 4 runs: from 12 s (16 atoms, 48 k-points) to 40 s (64 atoms, 1 k-point) on 4 vCPUs (Intel Xeon), summing to 1.9 min.", "Our DFT code, HSE06 single point with band energies (16 atoms, 54 k-points, bands at 2 k-points): 54 s on 16 vCPUs (AMD EPYC).", "Our DFT code, r²SCAN single point with band energies (16 atoms, 108 k-points, bands at 4 k-points): 10 s on 4 vCPUs (AMD EPYC 9R45).", "Our DFT code, r²SCAN DFPT Γ-point phonons, permittivity and Born charges with their ground state (16 atoms, 72 k-points, further k-points of its own for the field's response): 5 s on one H100 GPU.", "pydefect, finite-size charge corrections, 16 runs: 2 to 3 s each on 4 vCPUs, summing to 35 s.", "Its runs, timed or not, include those on the perfect crystal, and any on an element, but not those behind its hull of competing phases."]}}